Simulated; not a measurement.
{"formula": "Na2MgInF7", "space_group": "Pnma", "property": "Bader charges", "method": {"name": "r²SCAN, with Bader's analysis of the density", "program": "our DFT code", "known_error": "In our tests on over 100 crystals, our DFT code's and VASP's mean charges of an element differed by 0.01 e in the median, and by about 0.3 e at most, in perchlorates, where our DFT code's match a calculation with all the electrons."}, "notes": ["Sites are numbered by element in the order of the structure's list, and are given only where an element's atoms differ by 0.05 e or more.", "A Bader charge is not an oxidation state: in a salt it's usually smaller, and in an alloy it also counts how the atoms share the space.", "Our own script averages the atoms' charges, and gives any maximum of the density on a bond between two like atoms of a non-metal or metalloid to those atoms.", "The remaining notes are on the crystal's structure and ground state.", "The gap of a halide in r²SCAN is typically 25 to 35% too narrow, by our tests."], "caution": "The crystal's structure or ground state is in some doubt; see the notes after the results.", "values": {"mean_charges_e": {"Na": 0.91, "Mg": 1.79, "In": 2.21, "F": -0.83}, "charges_of_unlike_sites_e": {"F1": -0.88, "F2": -0.81, "F3": -0.8, "F4": -0.83, "F5": -0.84}, "mean_basin_volumes_Å3": {"Na": 8.4, "Mg": 4.4, "In": 11.0, "F": 15.2}}, "structure": {"cell": {"a": 10.229, "b": 7.282, "c": 7.459}, "sites": [["Na", "4a", 0, 0, 0], ["Na", "4c", 0.232, 0.25, 0.2584], ["Mg", "4b", 0, 0, 0.5], ["In", "4c", 0.2263, 0.25, 0.7321], ["F", "4c", 0.0661, 0.25, 0.4872], ["F", "4c", 0.1367, 0.25, 0.9836], ["F", "4c", 0.3451, 0.25, 0.5101], ["F", "8d", 0.1248, -0.007, 0.704], ["F", "8d", 0.1353, 0.5538, 0.3207]], "relaxed_in": "r²SCAN", "starting_structure": "a measured one from the Crystallography Open Database"}, "ground_state": {"method": "r²SCAN", "program": "our DFT code", "energy_above_hull_meV_per_atom": 0, "magnetic_order": "none"}, "notes_on_the_results": {"notes": ["The remaining notes are on the crystal's structure and ground state.", "The crystal's relaxation moved far from the starting structure."]}, "run_times": {"this_property": ["Our DFT code, r²SCAN single point with Bader charges (44 atoms, 72 k-points): 25 s on 16 vCPUs (AMD EPYC)."]}}